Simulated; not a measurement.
{"series": "AlN with 8 Mg on cation sites and 8 X on cation sites, in a cell of 48 formula units, as a film at 0% strain", "what_changes": "the element X", "about": "These values are gathered from the members' own records, and the series may have further members that aren't given here. A pair of members is compared in the methods that have both. The methods disagree on it if two put it in opposite orders, each by more than any stated margin, and it's otherwise too close to tell if one is within that margin. Signs are counted likewise. A percentage is null where the mean size is within the margin. Agreement between methods doesn't show that they're right.", "quantities": [{"quantity": "the wurtzite phase's gap, in eV", "methods_and_checks": ["DFT, from structures that the learned potential PET-MAD proposed. Each semilocal functional has its own relaxations, and any other method is a single point on those of r²SCAN+rVV10. A film is a bulk cell, strained from its own composition's stress-free wurtzite phase. The gap counts a defect's level. The nearest checks against measurements follow. The HSE06 gap, against AlScN, AlBN, AlYN and ZnMgO films: 12% off on 13 values (mark 10%); the changes are 39% off; 7 of 8 go the right way. This missed our marks."], "members": [{"member": "Ti", "r²SCAN+rVV10": 1.82, "r²SCAN": 1.82, "PBEsol": 1.56, "LDA": 1.54, "HSE06": 2.74}, {"member": "Zr", "r²SCAN+rVV10": 2.37, "r²SCAN": 2.38, "PBEsol": 2.0, "LDA": 1.96, "HSE06": 3.16}, {"member": "Hf", "r²SCAN+rVV10": 2.66, "r²SCAN": 2.68, "PBEsol": 2.26, "LDA": 2.22, "HSE06": 3.47}, {"member": "Si", "r²SCAN+rVV10": 3.49, "r²SCAN": 3.49, "PBEsol": 2.83, "LDA": 3.07, "HSE06": 4.3}], "agreement": {"margin": 0.03, "all methods": {"on_each_member's_sign": {"agree": 4, "disagree": 0}, "on_each_pair's_order": {"agree": 6, "disagree": 0}}, "r²SCAN against r²SCAN+rVV10": {"on_each_member's_sign": {"agree": 4, "disagree": 0}, "on_each_pair's_order": {"agree": 6, "disagree": 0}, "mean_difference": 0.0075, "mean_absolute_difference_as_percent_of_the_mean_size": 0.3, "mean_absolute_difference_in_changes_between_members_as_percent_of_their_mean_size": 1.3}, "PBEsol against r²SCAN+rVV10": {"on_each_member's_sign": {"agree": 4, "disagree": 0}, "on_each_pair's_order": {"agree": 6, "disagree": 0}, "mean_difference": -0.423, "mean_absolute_difference_as_percent_of_the_mean_size": 16.3, "mean_absolute_difference_in_changes_between_members_as_percent_of_their_mean_size": 23.2}, "LDA against r²SCAN+rVV10": {"on_each_member's_sign": {"agree": 4, "disagree": 0}, "on_each_pair's_order": {"agree": 6, "disagree": 0}, "mean_difference": -0.388, "mean_absolute_difference_as_percent_of_the_mean_size": 15.0, "mean_absolute_difference_in_changes_between_members_as_percent_of_their_mean_size": 9.2}, "HSE06 against r²SCAN+rVV10": {"on_each_member's_sign": {"agree": 4, "disagree": 0}, "on_each_pair's_order": {"agree": 6, "disagree": 0}, "mean_difference": 0.833, "mean_absolute_difference_as_percent_of_the_mean_size": 32.2, "mean_absolute_difference_in_changes_between_members_as_percent_of_their_mean_size": 7.4}}}, {"quantity": "the barrier to uniform reversal by the layered hexagonal structure, in meV per formula unit", "methods_and_checks": ["DFT, from structures that the learned potential PET-MAD proposed. Each semilocal functional has its own relaxations, and any other method is a single point on those of r²SCAN+rVV10. A film is a bulk cell, strained from its own composition's stress-free wurtzite phase. A barrier is its top over the starting state, so it leaves out the larger climb from any lower structure on the way. Barriers have no measured values. The nearest checks against measurements follow, for r²SCAN+rVV10. The steepest slope of a uniform reversal's energy against its polarisation, in stress-free cells, against alloy films' coercive fields: 4.0 times as large on 9 values (mark 50%). This missed our marks. In clamped AlScN it's 6 times. Films switch by nuclei and moving walls. That slope's relative changes, against those of coercive fields: the changes are 39% off; 12 of 14 go the right way. This met our marks."], "members": [{"member": "Ti", "r²SCAN+rVV10": 253.0, "r²SCAN": 262.0, "PBEsol": 220.0, "LDA": 214.0, "HSE06": 253.6}, {"member": "Zr", "r²SCAN+rVV10": 255.5, "r²SCAN": 263.1, "PBEsol": 219.1, "LDA": 218.5, "HSE06": 249.9}, {"member": "Hf", "r²SCAN+rVV10": 254.7, "r²SCAN": 263.4, "PBEsol": 222.7, "LDA": 221.1, "HSE06": 257.6}, {"member": "Si", "r²SCAN+rVV10": 433.4, "r²SCAN": 438.6, "PBEsol": 395.2, "LDA": 400.7, "HSE06": 432.1}], "agreement": {"margin": 2.0, "all methods": {"on_each_member's_sign": {"agree": 4, "disagree": 0}, "on_each_pair's_order": {"agree": 3, "disagree": 1, "too_close_to_tell": 2}}, "r²SCAN against r²SCAN+rVV10": {"on_each_member's_sign": {"agree": 4, "disagree": 0}, "on_each_pair's_order": {"agree": 3, "disagree": 0, "too_close_to_tell": 3}, "mean_difference": 7.63, "mean_absolute_difference_as_percent_of_the_mean_size": 2.5, "mean_absolute_difference_in_changes_between_members_as_percent_of_their_mean_size": 2.3}, "PBEsol against r²SCAN+rVV10": {"on_each_member's_sign": {"agree": 4, "disagree": 0}, "on_each_pair's_order": {"agree": 3, "disagree": 0, "too_close_to_tell": 3}, "mean_difference": -34.9, "mean_absolute_difference_as_percent_of_the_mean_size": 11.7, "mean_absolute_difference_in_changes_between_members_as_percent_of_their_mean_size": 4.1}, "LDA against r²SCAN+rVV10": {"on_each_member's_sign": {"agree": 4, "disagree": 0}, "on_each_pair's_order": {"agree": 4, "disagree": 0, "too_close_to_tell": 2}, "mean_difference": -35.6, "mean_absolute_difference_as_percent_of_the_mean_size": 11.9, "mean_absolute_difference_in_changes_between_members_as_percent_of_their_mean_size": 4.1}, "HSE06 against r²SCAN+rVV10": {"on_each_member's_sign": {"agree": 4, "disagree": 0}, "on_each_pair's_order": {"agree": 3, "disagree": 1, "too_close_to_tell": 2}, "mean_difference": -0.85, "mean_absolute_difference_as_percent_of_the_mean_size": 0.9, "mean_absolute_difference_in_changes_between_members_as_percent_of_their_mean_size": 5.1}}}, {"quantity": "the barrier on the lowest free path found, in meV per formula unit", "methods_and_checks": ["DFT, from structures that the learned potential PET-MAD proposed. Each semilocal functional has its own relaxations, and any other method is a single point on those of r²SCAN+rVV10. A film is a bulk cell, strained from its own composition's stress-free wurtzite phase. A barrier is its top over the starting state, so it leaves out the larger climb from any lower structure on the way. On a free path the rows of atoms needn't reverse in step, so its barrier depends on the cell's size. The main method is r²SCAN+rVV10. The other methods have only the saddle that is highest in the main one. Barriers have no measured values. The nearest checks against measurements follow, for r²SCAN+rVV10. The steepest slope of a uniform reversal's energy against its polarisation, in stress-free cells, against alloy films' coercive fields: 4.0 times as large on 9 values (mark 50%). This missed our marks. In clamped AlScN it's 6 times. Films switch by nuclei and moving walls. That slope's relative changes, against those of coercive fields: the changes are 39% off; 12 of 14 go the right way. This met our marks."], "members": [{"member": "Ti", "r²SCAN+rVV10": 68.6, "r²SCAN": 66.7, "PBEsol": 64.5, "LDA": 66.8, "HSE06": 65.9}, {"member": "Zr", "r²SCAN+rVV10": 61.0, "r²SCAN": 58.7, "PBEsol": 60.1, "LDA": 61.3, "HSE06": 58.5}, {"member": "Hf", "r²SCAN+rVV10": 64.4, "r²SCAN": 62.0, "PBEsol": 63.0, "LDA": 64.8, "HSE06": 61.0}, {"member": "Si", "r²SCAN+rVV10": 87.0, "r²SCAN": 84.2, "PBEsol": 84.8, "LDA": 87.6, "HSE06": 85.5}], "agreement": {"margin": 2.0, "all methods": {"on_each_member's_sign": {"agree": 4, "disagree": 0}, "on_each_pair's_order": {"agree": 5, "disagree": 0, "too_close_to_tell": 1}}, "r²SCAN against r²SCAN+rVV10": {"on_each_member's_sign": {"agree": 4, "disagree": 0}, "on_each_pair's_order": {"agree": 6, "disagree": 0}, "mean_difference": -2.35, "mean_absolute_difference_as_percent_of_the_mean_size": 3.3, "mean_absolute_difference_in_changes_between_members_as_percent_of_their_mean_size": 3.4}, "PBEsol against r²SCAN+rVV10": {"on_each_member's_sign": {"agree": 4, "disagree": 0}, "on_each_pair's_order": {"agree": 5, "disagree": 0, "too_close_to_tell": 1}, "mean_difference": -2.15, "mean_absolute_difference_as_percent_of_the_mean_size": 3.1, "mean_absolute_difference_in_changes_between_members_as_percent_of_their_mean_size": 12.7}, "LDA against r²SCAN+rVV10": {"on_each_member's_sign": {"agree": 4, "disagree": 0}, "on_each_pair's_order": {"agree": 5, "disagree": 0, "too_close_to_tell": 1}, "mean_difference": -0.125, "mean_absolute_difference_as_percent_of_the_mean_size": 1.1, "mean_absolute_difference_in_changes_between_members_as_percent_of_their_mean_size": 8.9}, "HSE06 against r²SCAN+rVV10": {"on_each_member's_sign": {"agree": 4, "disagree": 0}, "on_each_pair's_order": {"agree": 6, "disagree": 0}, "mean_difference": -2.52, "mean_absolute_difference_as_percent_of_the_mean_size": 3.6, "mean_absolute_difference_in_changes_between_members_as_percent_of_their_mean_size": 7.2}}}, {"quantity": "the polarisation that reverses by the layered hexagonal structure, in μC/cm²", "methods_and_checks": ["DFT, from structures that the learned potential PET-MAD proposed. Each semilocal functional has its own relaxations, and any other method is a single point on those of r²SCAN+rVV10. A film is a bulk cell, strained from its own composition's stress-free wurtzite phase. The nearest checks against measurements follow, for r²SCAN+rVV10. The polarisation, against the remanent one of AlScN, AlBN, AlYN, AlGdN, GaScN and ZnMgO films: 7% off on 15 values (mark 10%); the changes are 37% off; 6 of 6 go the right way. This met our marks."], "members": [{"member": "Ti", "r²SCAN+rVV10": 124.4, "r²SCAN": 124.5, "PBEsol": 123.2, "LDA": 124.7}, {"member": "Zr", "r²SCAN+rVV10": 114.9, "r²SCAN": 115.2, "PBEsol": 113.4, "LDA": 114.3}, {"member": "Hf", "r²SCAN+rVV10": 116.4, "r²SCAN": 116.7, "PBEsol": 115.2, "LDA": 116.4}, {"member": "Si", "r²SCAN+rVV10": 134.4, "r²SCAN": 134.2, "PBEsol": 133.3, "LDA": 135.5}], "agreement": {"margin": 0.3, "all methods": {"on_each_member's_sign": {"agree": 4, "disagree": 0}, "on_each_pair's_order": {"agree": 6, "disagree": 0}}, "r²SCAN against r²SCAN+rVV10": {"on_each_member's_sign": {"agree": 4, "disagree": 0}, "on_each_pair's_order": {"agree": 6, "disagree": 0}, "mean_difference": 0.125, "mean_absolute_difference_as_percent_of_the_mean_size": 0.2, "mean_absolute_difference_in_changes_between_members_as_percent_of_their_mean_size": 2.6}, "PBEsol against r²SCAN+rVV10": {"on_each_member's_sign": {"agree": 4, "disagree": 0}, "on_each_pair's_order": {"agree": 6, "disagree": 0}, "mean_difference": -1.25, "mean_absolute_difference_as_percent_of_the_mean_size": 1.0, "mean_absolute_difference_in_changes_between_members_as_percent_of_their_mean_size": 1.8}, "LDA against r²SCAN+rVV10": {"on_each_member's_sign": {"agree": 4, "disagree": 0}, "on_each_pair's_order": {"agree": 6, "disagree": 0}, "mean_difference": 0.2, "mean_absolute_difference_as_percent_of_the_mean_size": 0.4, "mean_absolute_difference_in_changes_between_members_as_percent_of_their_mean_size": 8.1}}}]}